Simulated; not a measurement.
{"formula": "Bi2MgO6", "space_group": "P4_2/mnm", "property": "infrared spectrum", "method": {"name": "r²SCAN, from the harmonic vibrations at Γ and the Born charges", "program": "dft", "known_error": "In our tests of r²SCAN on 200 measured infrared and Raman lines of 41 crystals, half of the frequencies were within 1.6% and nine in ten within 7%, soft ones worst, but no intensity was compared with a measurement."}, "notes": ["By symmetry, the optical modes are 4A1g + 2B1g + 4B2g + 6Eg, seen in Raman spectra alone; 4A2u + 8Eu, seen in infrared spectra alone; and A1u + 2A2g + 5B1u + B2u, seen in neither.", "The lines are at their harmonic, transverse frequencies. Stability away from Γ wasn't calculated. Only some are described one by one, mostly the strongest. Intensities are areas, averaged over directions and for a mole of the formula as it's written. A relative one has the largest as 100, and is null where symmetry forbids the line. Brackets give the direction of the field that is absorbed. Only the main shares of the kinetic energy are given. A line with no motion named may still stretch bonds.", "The remaining notes are on the crystal's structure and ground state.", "The ground state's two gaps alone don't show whether spin–orbit coupling has inverted the bands."], "caution": "Some of these results are doubtful; see the notes after them.", "values": {"infrared_active_lines": 12, "strongest_line_cm-1": null}, "structure": {"cell": {"a": 4.843, "c": 9.762}, "sites": [["Bi", "4e", 0, 0, 0.333], ["Mg", "2a", 0, 0, 0], ["O", "4f", 0.3035, 0.3035, 0], ["O", "8j", 0.3075, 0.3075, 0.3344]], "relaxed_in": "r²SCAN", "starting_structure": "a calculated one from the Materials Project"}, "ground_state": {"method": "r²SCAN", "program": "dft", "energy_above_hull_meV_per_atom": 14, "magnetic_order": "none"}, "notes_on_the_results": {"notes": ["In r²SCAN the least direct gap is only 0.10 eV, which is too small for us to rely on the response to a field. So the spectrum's numbers are only as calculated, and none but the number of lines counts as a value.", "Of the other modes, the infrared spectrum allows those at 129, 271 and 537 cm⁻¹, and forbids those at 79, 124, 152, 154, 175, 189, 210, 213, 262, 298, 310, 323, 419, 476, 482, 495, 531, 531, 581, 581 and 602 cm⁻¹. 3 more, from 613 to 662 cm⁻¹, aren't listed.", "The second strongest line, at 545 cm⁻¹, is 93% as strong as the strongest, so a small error could make them change places.", "The Born charges, as means over directions and each element's atoms, are 5.16 for Bi, 2.27 for Mg and −2.10 for O.", "Spin–orbit coupling may invert the bands, and these values, which leave it out, could then be far off.", "The remaining notes are on the crystal's structure and ground state.", "In r²SCAN, a gap as narrow as this crystal's is often half the real one, or less."]}, "run_times": {"this_property": ["r²SCAN DFPT Γ-point phonons, permittivity and Born charges with their ground state (18 atoms, 192 k-points, 1,568-point k-mesh for the field's response in a reduced basis): 17 min on 16 vCPUs (AMD EPYC)."]}}